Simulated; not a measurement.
{"formula": "CrIrBr6", "space_group": "C2", "property": "magnetic ground state among collinear orders", "method": {"name": "r²SCAN+U+rVV10 (U = 1 eV on Cr)", "program": "dft", "known_error": "On oxides and halides with a U in our tests, it told rightly whether a magnet has a net moment or is an antiferromagnet in 158 of 184, missed measured ordered moments by 0.3 μB on average, and gave an order to 10 of 11 that really have none. Its competing phases and elements may have used any of our builds. Put on one zero, their energies agreed within 0.13 meV per atom in nine of ten, but about one magnetic run in fifty ended in another state."}, "notes": ["The moments are spins alone, and a site's is that within a sphere whose radius is about 0.4 of its atom's shortest bond.", "The values with spin–orbit coupling rest on a further run, with no atom moved and the spins started along c. All the others leave it out.", "In our tests on five chlorides and bromides, the gap in r²SCAN with a U was up to 1.5 eV too narrow."], "caution": "Some of these results are doubtful; see the notes after them.", "structure": {"cell": {"a": 6.315, "b": 10.933, "c": 6.427, "beta": 108.22}, "sites": [["Cr", "2a", 0, 0, 0], ["Ir", "2a", 0, 0.6668, 0], ["Br", "4c", 0.2245, 0.8321, 0.2354], ["Br", "4c", 0.2496, 0.6594, 0.767], ["Br", "4c", 0.2534, 0.0085, 0.7669]], "relaxed_in": "r²SCAN+U+rVV10 (U = 1 eV on Cr)", "starting_structure": "a calculated one from the Open Quantum Materials Database"}, "values": {"magnetic_order": "ferromagnetic", "kind_of_order_is_decided_in_this_method": false, "net_moment_μB_per_formula_unit": 3.0, "magnetisation_T": 0.17, "site_moments_μB": {"Cr": 2.91}, "with_spin_orbit": {"sizes_of_spin_moments_μB": {"Cr": 2.92}, "net_spin_moment_μB_per_formula_unit": 3.0}, "without_it_on_the_same_k_points": {"sizes_of_spin_moments_μB": {"Cr": 2.91}, "net_spin_moment_μB_per_formula_unit": 3.0}, "list_of_orders": [{"order": "parallel spins", "energy_meV_per_magnetic_atom": 0}, {"order": "spins opposed in none of the Cr–Cr pairs at 6.31 Å, all at 6.43 Å and all at 7.47 Å", "energy_meV_per_magnetic_atom": 0.4}, {"order": "spins opposed in 2/3 of the Cr–Cr pairs at 6.31 Å, none at 6.43 Å and all at 7.47 Å", "energy_meV_per_magnetic_atom": 0.5}, {"order": "spins opposed in 2/3 of the Cr–Cr pairs at 6.31 Å, all at 6.43 Å and all at 7.47 Å", "energy_meV_per_magnetic_atom": 0.8}]}, "ground_state": {"method": "r²SCAN+U+rVV10", "program": "dft", "energy_above_hull_meV_per_atom": 7}, "notes_on_the_results": {"notes": ["By their coarse meshes of k-points, the list's energies can be several meV off.", "The lowest orders that were compared lie within 1 meV per magnetic atom of each other, so in this method the crystal would order only below about 10 K, if at all, unless other pairs of spins couple more strongly.", "The magnetic order is undecided, since the lowest states are too close to rank with confidence. One of them has opposed spins and no net moment, and the values are for another.", "This is the lowest state found from eight collinear starts. The list's distances and energies, per Cr, are from rougher runs with fewer k-points, on the structure relaxed from parallel spins. With the full k-points, and relaxed only where that promised a gain, the best other state lies 0.3 meV per Cr higher. The gap depends on the order: in r²SCAN+U+rVV10 and on the same k-points, another state, with opposed spins and no net moment, has a gap that is 0.14 eV wider. The list leaves out further states, from +0.9 up."]}}